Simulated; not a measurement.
{"formula": "Cs3RhI6", "space_group": "C2/m", "property": "relaxed structure and formation energy", "method": {"name": "r²SCAN+rVV10", "program": "our DFT code"}, "notes": ["A learned potential took the relaxation's first steps, and DFT finished it. No distortion of lower symmetry was looked for, except any that an order of spins or orbitals brings, so the crystal may be unstable against one.", "The values with spin–orbit coupling rest on a further run, with no atom moved. All the others leave it out. In our tests on six compounds, our DFT code and VASP differed by 0.01 eV per atom on average in the coupling's effect on the formation energy.", "The hull is built from a list of measured and predicted phases of these elements, in the same method. Most of those were relaxed by a learned potential and then loosely by DFT, which in a few left the potential's cell as it was.", "In our tests the cohesive energies of 22 transition metals missed by 0.4 eV per atom on average, and a compound carries its elements' errors in proportion.", "A label such as Cs1 counts that element's sites, in the structure's order.", "The formation energy is relative to bcc Cs, fcc Rh and solid I₂.", "Our list of phases has no other structure of this formula, so none was compared.", "In our tests on compounds of Rh, Ir, Pd, Pt or Au with oxygen or a halogen, the gap in r²SCAN+rVV10 was typically 30 to 50% narrower than HSE06's, which may itself be too wide.", "With spin–orbit coupling a gap in r²SCAN+rVV10 is usually too narrow, so it needn't be nearer the real one than the gap without."], "values": {"formation_energy_eV_per_atom": -1.147, "energy_above_hull_meV_per_atom": 79, "cohesive_energy_eV_per_atom": 2.83, "band_gap_eV": 1.66, "gap_is_direct": false, "least_direct_gap_eV": 1.68, "density_g_per_cm3": 4.6, "volume_Å3_per_atom": 45.64, "magnetic_order": "none", "formation_energy_with_spin_orbit_eV_per_atom": -1.135, "band_gap_with_spin_orbit_eV": 1.5, "least_direct_gap_with_spin_orbit_eV": 1.53, "dimensions_of_bonding": 3, "is_polar": false, "nearest_neighbours_Å": {"Rh–I": 2.69, "Cs–I": 3.63}, "neighbours": {"Cs1": "6 I (2 at 3.63 and 4 at 3.64 Å) [CsI₆ octahedron, angles 75 to 105°]", "Cs2": "9 I at 3.81 to 4.30 Å", "Rh": "6 I (4 at 2.69 and 2 at 2.70 Å) [RhI₆ octahedron]", "I1": "1 Rh at 2.70 Å and 4 Cs (1 at 3.63, 1 at 4.00 and 2 at 4.15 Å)", "I2": "1 Rh at 2.69 Å and 4 Cs at 3.64 to 4.30 Å"}, "lowest_mixture_of_other_formulas": [{"formula": "Cs3Rh2I9", "space_group": "P6_3/mmc", "share_of_atoms": 0.7, "formation_energy_eV_per_atom": -0.978, "structure_is_by_analogy": true}, {"formula": "CsI", "space_group": "Pm-3m", "share_of_atoms": 0.3, "formation_energy_eV_per_atom": -1.802, "structure_is_from": "the Materials Project"}], "energy_above_that_mixture_meV_per_atom": 79}, "structure": {"cell": {"a": 14.092, "b": 8.212, "c": 9.113, "beta": 120.05}, "sites": [["Cs", "2a", 0, 0, 0], ["Cs", "4i", 0.226, 0, 0.7398], ["Rh", "2d", 0, 0.5, 0.5], ["I", "4i", 0.2973, 0, 0.2235], ["I", "8j", 0.0606, 0.2697, 0.3533]], "relaxed_in": "r²SCAN+rVV10", "before_relaxation": {"source": "a calculated one from the Alexandria database", "space_group": "C2/m", "cell": {"a": 14.804, "b": 8.495, "c": 9.249, "beta": 122.13}, "sites": [["Cs", "2a", 0, 0, 0], ["Cs", "4i", 0.236, 0, 0.7374], ["Rh", "2d", 0, 0.5, 0.5], ["I", "4i", 0.2979, 0, 0.2166], ["I", "8j", 0.0561, 0.2754, 0.3538]]}}, "notes_on_the_results": {"notes": ["No moments survive from a start with parallel spins.", "The band gap is indirect, from Γ to the zone-boundary point k = (1, 0, 0). The least direct gap lies at the zone-boundary point k = (1, 0, 0). Here k is in the reciprocal axes of the conventional cell."], "on_the_method": {"known_error": "On compounds with a large volume per atom in our tests, it missed measured formation enthalpies by 0.06 eV per atom and volumes by 1.7% on average. Its competing phases and elements may have used any of our builds. Put on one zero, their energies agreed within 0.13 meV per atom in nine of ten, but about one magnetic run in fifty ended in another state."}}, "run_times": {"relaxation_and_ground_state": ["The learned potential PET-MAD, first guess at the structure, which DFT may not use (10 atoms): 12 s on 4 vCPUs (Intel Xeon).", "Our DFT code, r²SCAN+rVV10 single point, 2 runs (10 atoms): 13 s (16 k-points) and 14 s (24 k-points, spin-polarised) on 4 vCPUs.", "Our DFT code, r²SCAN+rVV10 relaxation, 2 runs (10 atoms): 16 s (84 k-points, 2 steps) and 17 s (24 k-points, 6 steps) on 16 vCPUs (Intel Xeon).", "Our DFT code, r²SCAN+rVV10 single point with band energies, 2 runs (10 atoms, 24 k-points): 10 s (bands at 53 k-points) and 52 s (bands at 74 k-points) on 16 vCPUs (Intel Xeon).", "Our DFT code, r²SCAN+rVV10+SOC single point with band energies, 2 runs (10 atoms, 16 k-points): 13 s (with a search for the band edges over many further k-points) and 17 s (bands at 9 k-points) on 16 vCPUs (Intel Xeon).", "Together these used 36 vCPU-minutes."]}}